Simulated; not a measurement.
{"formula": "Li2CaNpCl8", "space_group": "P-1", "property": "band gap", "method": {"name": "HSE06, without phonons or spin–orbit coupling", "program": "dft", "known_error": "We have no test on such magnets, and in our tests on four magnetic dioxides of actinides HSE06 missed the measured gap by 0.3 eV on average."}, "notes": ["The least direct gap is taken within one spin.", "Spin–orbit coupling, which is left out, splits a partly filled f shell, and may change this gap markedly.", "Coordinates of k are in the reciprocal axes of the conventional cell.", "The remaining notes are on the crystal's structure and ground state.", "A partly filled 5f shell has several states in r²SCAN, and a calculation can end in one that is up to 0.1 eV per atom above the lowest, with another gap and another ranking of the magnetic orders.", "The ground state's moments on neptunium are the spins alone, without the orbital moments that spin–orbit coupling brings. The real moments on neptunium, and their order, may be quite different, or they may vanish.", "r²SCAN puts the filled 5f levels of neptunium too high and the empty ones too low, so the real gap may be much wider than r²SCAN's, as it was by 1.5 to 2 eV in our tests of three dioxides.", "r²SCAN+rVV10 can choose the wrong magnetic order, or give one to a crystal that really has none."], "caution": "The crystal's structure or ground state is in some doubt; see the notes after the results.", "structure": {"cell": {"a": 6.359, "b": 6.454, "c": 8.161, "alpha": 73.28, "beta": 89.79, "gamma": 78.34}, "sites": [["Li", "2i", 0.4542, 0.3597, 0.1749], ["Ca", "1a", 0, 0, 0], ["Np", "1b", 0, 0, 0.5], ["Cl", "2i", 0.1169, 0.2314, 0.6838], ["Cl", "2i", 0.106, 0.2527, 0.2025], ["Cl", "2i", 0.3784, 0.7509, 0.5466], ["Cl", "2i", 0.3926, 0.7417, 0.0572]], "relaxed_in": "r²SCAN+rVV10", "starting_structure": "a calculated one from the Alexandria database"}, "values": {"band_gap_eV": 3.51, "gap_type": "indirect", "valence_top_at": "zone-boundary point k = (0, 0.5, 0)", "conduction_bottom_at": "zone-boundary point k = (0.5, 0, −0.5)", "least_direct_gap_eV": 3.56, "least_direct_gap_at": "zone-boundary point k = (0, 0.5, 0.5)", "band_gap_with_spin_orbit_eV": null}, "ground_state": {"method": "r²SCAN+rVV10", "program": "dft", "energy_above_hull_meV_per_atom": 38, "band_gap_eV": 1.71, "band_gap_with_spin_orbit_eV": 1.65, "magnetic_order": "ferromagnetic", "kind_of_order_is_decided_in_this_method": false}, "notes_on_the_results": {"notes": ["Both edges belong to the majority spin.", "HSE06 with spin–orbit coupling isn't set up here for magnets. The change that the coupling makes in r²SCAN+rVV10 would leave a gap of 3.45 eV, but what it does to this partly filled shell there needn't hold in HSE06.", "The remaining notes are on the crystal's structure and ground state.", "The magnetic order is undecided, since the lowest states are too close to rank with confidence.", "The magnetic order is in doubt, since the runs that ranked the orders may have filled the orbitals differently."]}, "run_times": {"this_property": ["HSE06 single point with band energies, 2 runs (12 atoms, 24 k-points, bands at 6 k-points, spin-polarised): 3.5 to 6.0 min each on 16 vCPUs.", "PBEsol+U single point, 2 runs (12 atoms, 12 k-points, spin-polarised): 13 s to 2.0 min each on 4 vCPUs (Intel Xeon).", "PBEsol+U search for the lowest filling of the orbitals (12 atoms, 12 k-points, spin-polarised, light settings): 3.0 min on 4 vCPUs (Intel Xeon).", "Together these used 2.9 vCPU-hours."]}}